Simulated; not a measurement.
{"formula": "BaAgSF", "space_group": "P4/nmm", "property": "Raman spectrum", "method": {"name": "harmonic modes at Γ, from force constants, Born charges and Raman tensors by perturbation theory in r²SCAN, with Placzek's formula for a powder's areas at 532 nm and 300 K, off resonance", "program": "The DFT code, with our own scripts for the modes, their symmetries and their areas", "known_error": "In our tests on 40 insulators, half of 110 measured Raman lines were met within 1.4%, and nine in ten within 7%; the line of largest area was the one that is measured strongest in 8 of 10 crystals (whose spectra we took from memory), and no efficiency was set against a measured one."}, "notes": ["Strongest means of largest area. Widths aren't calculated, and a narrow line may stand taller.", "Only a few kinds of bond are examined in naming a mode's motion, so it may also stretch others.", "The remaining notes are on the crystal's structure and ground state.", "r²SCAN puts Cu's and Ag's filled d levels too high, so such a compound's gap is typically 0.6 to 1.1 eV too narrow, and can close."], "caution": "Some of these results are doubtful; see the notes after them.", "values": {"lines_allowed_by_symmetry": 8, "strongest_line_cm-1": 63, "strongest_line_percent_of_area": 37, "strongest_line_efficiency_1e-9_per_cm_per_sr": 340, "total_efficiency_1e-9_per_cm_per_sr": 910, "lines": [{"frequency_cm-1": 63, "symmetry": "B1g", "area_percent_of_strongest": 100, "kinetic_energy_and_motion": "Ag 100%"}, {"frequency_cm-1": 73, "symmetry": "Eg", "area_percent_of_strongest": 47, "kinetic_energy_and_motion": "Ag 62%, Ba 27%"}, {"frequency_cm-1": 85, "symmetry": "Eg", "area_percent_of_strongest": 19, "kinetic_energy_and_motion": "Ba 70%, Ag 29%"}, {"frequency_cm-1": 135, "symmetry": "A1g", "area_percent_of_strongest": 16, "kinetic_energy_and_motion": "Ba 95%"}, {"frequency_cm-1": 187, "symmetry": "Eg", "area_percent_of_strongest": 34, "kinetic_energy_and_motion": "S 88%; stretches Ag–S"}, {"frequency_cm-1": 211, "symmetry": "B1g", "area_percent_of_strongest": 28, "kinetic_energy_and_motion": "F 100%; stretches Ba–F"}, {"frequency_cm-1": 242, "symmetry": "A1g", "area_percent_of_strongest": 13, "kinetic_energy_and_motion": "S 95%; stretches Ag–S"}, {"frequency_cm-1": 261, "symmetry": "Eg", "area_percent_of_strongest": 10, "kinetic_energy_and_motion": "F 98%; stretches Ba–F"}], "optical_modes_by_where_symmetry_allows_them": {"Raman": "2A1g + 2B1g + 4Eg", "infrared": "3A2u + 3Eu"}, "mean_electronic_permittivity": 4.69}, "structure": {"origin_choice": 2, "cell": {"a": 4.245, "c": 9.37}, "sites": [["Ag", "2a", 0.75, 0.25, 0], ["Ba", "2c", 0.25, 0.25, 0.3339], ["S", "2c", 0.25, 0.25, 0.8239], ["F", "2b", 0.75, 0.25, 0.5]], "relaxed_in": "r²SCAN", "starting_structure": "a calculated one from the Materials Project"}, "ground_state": {"method": "r²SCAN", "program": "dft", "energy_above_hull_meV_per_atom": 0, "magnetic_order": "none"}, "notes_on_the_results": {"notes": ["In the vibration at 63 cm⁻¹, with the largest move of an atom taken as 0.1 Å, the first-order changes of length include −0.06 to +0.06 Å for Ag–S (2.69 Å long).", "With a least direct gap of only 1.90 eV in r²SCAN, the Raman strengths are rough, and in our test a gap of 1.2 eV gave ZnO the wrong strongest line. They grow fast as a gap narrows, so any error in the gap shows in them, and a laser of 2.33 eV that is near the real gap, or above it, gives other strengths, by resonance.", "A separate calculation of its harmonic spectrum, by frozen waves, found no imaginary mode at its own wavevectors."]}, "run_times": {"this_property": ["r²SCAN DFPT Γ-point phonons, permittivity and Born charges with their ground state (8 atoms, 100 k-points, further k-points of its own for the field's response): 27 s on 16 vCPUs (AMD EPYC).", "r²SCAN DFPT Raman tensors and χ⁽²⁾ with their ground state (8 atoms, 108 k-points, further k-points of its own for the field's response): 44 s on 16 vCPUs (AMD EPYC).", "Together these used 19 vCPU-minutes."]}}